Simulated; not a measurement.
{"formula": "ScHfNi4Ga2", "space_group": "P-6m2", "property": "electric field gradients and quadrupole couplings", "method": {"name": "r²SCAN", "program": "our DFT code", "known_error": "In our tests on 74 crystals, 83 quadrupole couplings of various elements lay typically 10% from the measured ones, and within 25% four times in five, though small ones can be far off."}, "notes": ["The gradients are for atoms at rest. Vzz is the tensor's principal value of largest size. A coupling is the size of eQVzz/h, for the isotope's tabulated quadrupole moment Q (Stone, IAEA, INDC(NDS)-0833, 2021). A site's number counts its element's sites in the structure's order.", "Spin–orbit coupling is left out, which can move the gradients at and beside Hf. In our tests it moved some heavy elements' by next to nothing, and Bi's in Bi₂Se₃ by over half."], "caution": "Some of these results are doubtful; see the notes after them.", "values": {"sites": {"Sc": {"Vzz_1e21_V_per_m2": -2.62, "asymmetry": 0.0, "isotope": "45Sc", "quadrupole_coupling_size_MHz": 13.9, "highest_NQR_line_MHz": 2.98}, "Hf": {"Vzz_1e21_V_per_m2": -12.0, "asymmetry": 0.0, "isotope": "177Hf", "quadrupole_coupling_size_MHz": 980, "highest_NQR_line_MHz": 210}, "Ni1": {"Vzz_1e21_V_per_m2": -4.65, "asymmetry": 0.0, "isotope": "61Ni", "quadrupole_coupling_size_MHz": 18.2, "highest_NQR_line_MHz": 9.1}, "Ni2": {"Vzz_1e21_V_per_m2": -2.45, "asymmetry": 0.0, "isotope": "61Ni", "quadrupole_coupling_size_MHz": 9.6, "highest_NQR_line_MHz": 4.8}, "Ga": {"Vzz_1e21_V_per_m2": 10.9, "asymmetry": 0.0, "Vzz_axis": "along c", "isotope": "69Ga", "quadrupole_coupling_size_MHz": 45.1, "highest_NQR_line_MHz": 22.6}}}, "structure": {"cell": {"a": 4.04, "c": 8.031}, "sites": [["Sc", "1a", 0, 0, 0], ["Hf", "1d", "1/3", "2/3", 0.5], ["Ni", "2g", 0, 0, 0.3378], ["Ni", "2h", "1/3", "2/3", 0.1707], ["Ga", "2i", "2/3", "1/3", 0.246]], "relaxed_in": "r²SCAN", "starting_structure": "a calculated one from the Open Quantum Materials Database"}, "ground_state": {"method": "r²SCAN", "program": "our DFT code", "energy_above_hull_meV_per_atom": 10, "magnetic_order": "none"}, "notes_on_the_results": {"notes": ["By Löwdin's projections, Ga's p orbital along the axis of Vzz holds 0.82 electrons, and the two across it 0.97 each on average. These counts move charge from anions to cations, so they compare only between sites with like neighbours, and to about 0.03 electron. In our tests an imbalance of under 0.2 electron followed the gradient poorly.", "The gradient at Ni1 and Ni2 is less sure than the known error says. In our repeats of gradients over 0.3 × 10²¹ V/m² that passed our other checks, our DFT code's and VASP's sizes differed by over a quarter at 17 of 48 sites of Ni and 12 of 44 of Ir, against 4% of all others.", "At Sc, Hf, Ni1 and Ni2, a coarser mesh of k-points may change the gradient by up to a quarter, or by 0.04 × 10²¹ V/m² where it is small."]}, "run_times": {"this_property": ["Our DFT code, r²SCAN single point with electric field gradients (8 atoms, 4,000 k-points): 37 s on 16 vCPUs (AMD EPYC).", "Our DFT code, r²SCAN single point with electric field gradients (8 atoms, 2,048 k-points): 81 s on 4 vCPUs (AMD EPYC).", "Our DFT code, r²SCAN single point (8 atoms, 864 k-points): 45 s on 4 vCPUs (AMD EPYC).", "Together these used 18 vCPU-minutes."]}}